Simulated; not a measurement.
{"formula": "Ba8PtAg2Au", "space_group": "P2/m", "property": "electric field gradients and quadrupole couplings", "method": {"name": "r²SCAN", "program": "dft", "known_error": "These runs use's own PAW data, which differ from the ground state's."}, "notes": ["The gradients are for atoms at rest. Vzz is the tensor's principal value of largest size. A coupling is the size of eQVzz/h, for the isotope's tabulated quadrupole moment Q (Stone, IAEA, INDC(NDS)-0833, 2021). A site's number counts its element's sites in the structure's order.", "Spin–orbit coupling is left out, which can move the gradients at and beside Pt and Au. In our tests it moved some heavy elements' by next to nothing, and Bi's in Bi₂Se₃ by over half.", "At Ba1, Ba2, Ba3, Pt and Ag, a coarser mesh of k-points may change the gradient by up to a quarter, or by 0.04 × 10²¹ V/m² where it is small.", "We haven't compared a gradient at Pt with measurement, so the known error doesn't cover it."], "caution": "Some of these results are doubtful; see the notes after them.", "values": {"sites": {"Ba1": {"Vzz_1e21_V_per_m2": -5.9, "asymmetry": 0.83, "isotope": "137Ba", "quadrupole_coupling_size_MHz": 33.7, "highest_NQR_line_MHz": 18.7}, "Ba2": {"Vzz_1e21_V_per_m2": 5.45, "asymmetry": 0.67, "isotope": "137Ba", "quadrupole_coupling_size_MHz": 31.1, "highest_NQR_line_MHz": 16.7}, "Ba3": {"Vzz_1e21_V_per_m2": 6.22, "asymmetry": 0.51, "isotope": "137Ba", "quadrupole_coupling_size_MHz": 35.5, "highest_NQR_line_MHz": 18.5}, "Pt": {"Vzz_1e21_V_per_m2": 3.14, "asymmetry": 0.43}, "Ag": {"Vzz_1e21_V_per_m2": -1.82, "asymmetry": 0.72}, "Au": {"Vzz_1e21_V_per_m2": 3.47, "asymmetry": 0.92, "Vzz_axis": "along b", "isotope": "197Au", "quadrupole_coupling_size_MHz": 45.9, "highest_NQR_line_MHz": 26.0}}}, "structure": {"cell": {"a": 7.713, "b": 9.65, "c": 7.922, "beta": 90.04}, "sites": [["Ba", "2m", 0.262, 0, 0.6933], ["Ba", "2n", 0.2725, 0.5, 0.6825], ["Ba", "4o", 0.2156, 0.2397, 0.1724], ["Pt", "1a", 0, 0, 0], ["Ag", "2l", 0.5, 0.2456, 0.5], ["Au", "1b", 0, 0.5, 0]], "relaxed_in": "r²SCAN", "starting_structure": "a calculated one from the Alexandria database"}, "ground_state": {"method": "r²SCAN", "program": "dft", "energy_above_hull_meV_per_atom": 32, "magnetic_order": "none", "kind_of_order_is_decided_in_this_method": false}, "notes_on_the_results": {"notes": ["At Au, a coarser mesh of k-points changes the gradient by 9%.", "By Löwdin's projections in the DFT code, Au's d orbitals hold 9.70 electrons, and dxy + dx²−y² − (dxz + dyz)/2 − dz² is 0.00, with z along the axis of Vzz. These counts move charge from anions to cations, so they compare only between sites with like neighbours, and to about 0.03 electron. A positive imbalance makes Vzz more positive, but uneven p orbitals, which aren't counted, often outweigh it.", "The gradient at Pt is what is left of large parts that cancel.", "The gradient at Au is less sure than the known error says. Those of linear gold(I) were 11 to 38% too small, and those of square-planar gold(III) up to 1.9 mm/s off, most of all where the measured one is near zero.", "Where the asymmetry is near 1, Vzz's sign and axis say little."]}, "run_times": {"this_property": ["r²SCAN single point with electric field gradients (12 atoms, 336 k-points): 32 s on 16 vCPUs (Intel Xeon).", "r²SCAN single point with electric field gradients on a coarser k-mesh as a check (12 atoms, 150 k-points): 1.9 min on 4 vCPUs (Intel Xeon).", "r²SCAN single point (12 atoms, 150 k-points): 31 s on 16 vCPUs (AMD EPYC).", "Together these used 24 vCPU-minutes."]}}